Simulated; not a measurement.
{"formula": "Ni3PdSi4", "space_group": "Pmm2", "property": "surface energy and work function", "of": {"face": "(0 0 1)", "terminations": ["2 Ni, with 2 Si at 0.85 Å beneath it as cut", "NiPd, with 2 Si at 0.92 Å beneath it as cut"]}, "method": {"name": "r²SCAN on a slab", "program": "dft", "known_error": "In our r²SCAN tests, work functions were 0.2 eV too low on average and up to 0.7 (37 faces of 16 crystals), and five elements' mean surface energies within 21% of measurement; compounds' are untested."}, "notes": ["The slab has no spin, so any moment that Ni would take up at the face is left out.", "The surface stress is rough: in our test on one face of a metal, it went from 0.8 to 1.9 N/m with the mesh and the thickness.", "The cut breaks 19.8 Ni–Ni (2.69 Å), 19.8 Ni–Pd (2.76 Å), 14.8 Ni–Si (2.39 to 2.45 Å) and 4.9 Pd–Si (2.36 Å) bonds per nm², for the two new faces together.", "The slab's two sides differ, so its energy and stress are their means, and any pair of numbers is in the order of the terminations.", "The slab is bare and stoichiometric. A learned potential (PET-OMat) chose its cut and starting positions, from which r²SCAN relaxed it, with its middle held. A reconstruction may have been missed, and no other thickness was tried."], "values": {"mean_surface_energy_J_per_m2": 1.4, "work_function_eV": [4.14, 4.15], "mean_tensile_surface_stress_averaged_over_directions_N_per_m": 1.2, "outer_atoms_move_out_from_slab_middle_A": [{"Ni": -0.15}, {"Ni": -0.18, "Pd": -0.03}]}, "structure": {"cell": {"a": 3.275, "b": 6.182, "c": 4.773}, "sites": [["Ni", "1a", 0, 0, 0], ["Ni", "2h", 0.5, 0.2374, 0.3234], ["Pd", "1b", 0, 0.5, 0.0063], ["Si", "1a", 0, 0, 0.5007], ["Si", "1b", 0, 0.5, 0.5008], ["Si", "2h", 0.5, 0.2329, 0.8111]], "relaxed_in": "r²SCAN", "starting_structure": "a calculated one from the Open Quantum Materials Database", "slab": {"atoms": 24, "thickness_A": 14.3, "surface_cell": {"a": 3.27, "b": 6.18, "gamma": 90.0}}}, "ground_state": {"method": "r²SCAN", "program": "dft", "energy_above_hull_meV_per_atom": 103, "magnetic_order": "none"}, "notes_on_the_results": {"notes": ["The remaining notes are on the crystal's structure and ground state.", "The crystal's relaxation began in space group Pm with 8 atoms in the primitive cell, and ended within 0.03 Å of the higher symmetry of space group Pmm2."]}, "run_times": {"this_property": ["The learned potential PET-OMat, first guess at the structure, which DFT may not use (8 atoms): 14 s on 4 vCPUs (Intel Xeon).", "The learned potential PET-OMat, screening and relaxations of candidate slabs, 3 runs (at most 112 atoms): from 40 s (1 face) to 2.1 min (12 faces) on 16 vCPUs (Intel Xeon), summing to 3.6 min.", "r²SCAN relaxation in a fixed cell, 4 runs (cell with vacuum): from 23 s (24 atoms, 66 k-points, 4 steps) to 2.0 min (48 atoms, 48 k-points, 6 steps) on 16 vCPUs (Intel Xeon), summing to 3.8 min.", "r²SCAN single point, 8 runs: from 18 s (8 atoms, 2,244 k-points) to 96 s (48 atoms, 108 k-points, cell with vacuum) on 16 vCPUs, summing to 6.2 min.", "Together these used 3.6 vCPU-hours.", "These runs were for 4 cuts of its faces together."]}}